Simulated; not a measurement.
{"material": "amorphous SiO₂/largely crystalline HfO₂ with an oxide layer of 75% Pb and 25% Sc", "family": "dipole layers between amorphous silica and largely crystalline hafnia", "design": {"dopant": "Sc", "codopant": "Pb", "share": 75}, "added_cations_1e14_per_cm2": {"Pb": 5.44, "Sc": 1.81}, "method": "Learned potentials made this structure. NEP89 quenched the two films, and PET-MAD relaxed them, and then, with every mass set to 25 u, melted the middle of the stack at 5000 K, held it at 3200 K for 4.5 ps, cooled it to 1400 K in 9 ps and then to 100 K, and relaxed it. r²SCAN at 500 eV (PAW, Γ point, dipole correction) then relaxed it for up to 12 steps, towards 0.12 eV/Å. Atoms tagged 0 stayed where the potentials put them, and those tagged 2 moved as one body. The undoped stacks' and crystalline oxides' values were calculated beforehand in the DFT code, with the same PAW files. A threshold shift is the vacuum step of a blank, which is the same stack with a layer of HfO₂, less this stack's.", "check_against_measurements": "This method missed its check: for six elements, differences between mean shifts were 0.32 V off, where 0.25 was allowed and predicting no change gives 0.44. That supports a large change's direction, and not its size. The other quantities are unchecked. No measured shift was compared for Pb. Measured with Sc alone, in other stacks: −0.05 V for a whole film of its oxide, with fixed charge taken out (Adachi et al., ECS Transactions 11(4), 157, 2007).", "limits": "There is no silicon channel, gate metal or fixed charge, and the layer was put at the interface by hand. The potentials have no explicit long-range electrostatics. PET-MAD's energies favour large dipoles more than r²SCAN's do, so it probably exaggerates differences between layers. The slab's free faces can set its gap. The melt's height is fixed by an assumed volume for each oxide, which the added thickness mostly repeats.", "note": "This is one small glass. Its step scatters from glass to glass by 0.6 to 1.2 V, depending on the layer, so only the mean of many is a prediction. A state's shares are as the DFT code divides it among the atoms, and another division would give other shares.", "zero_of_the_shifts": "The blank only adds HfO₂ to HfO₂, which should shift nothing, yet its vacuum step lies 0.26 ± 0.05 V from that of the stack with no layer, for an unknown cause. So the zero of these shifts is unsure by about that much, and those from the blank were mostly more negative than the measured ones.", "threshold_shift_of_all_cells_V": {"mean": -0.781, "standard_error": 0.069, "cells": 127, "mean_from_the_stack_with_no_layer": -0.507}, "r2SCAN": {"vacuum_step_hafnia_less_silica_eV": -0.733, "slab_gap_eV": 2.565, "highest_filled_state_shares": {"Si": 0.01, "O": 0.71, "Hf": 0.02, "Pb": 0.24, "Sc": 0.01}, "lowest_empty_state_shares": {"Si": 0.01, "O": 0.3, "Hf": 0.01, "Pb": 0.67, "Sc": 0.01}, "threshold_shift_V": -0.508, "largest_force_left_eV_per_angstrom": 0.059, "dopants": {"Pb": {"effective_coordination_number": 3.4, "oxygen_bond_angstrom": 2.344, "share_of_its_oxygens_on_Si": 0.38, "share_of_its_oxygens_on_Hf": 0.62}, "Sc": {"effective_coordination_number": 4.33, "oxygen_bond_angstrom": 2.049, "share_of_its_oxygens_on_Si": 0.6, "share_of_its_oxygens_on_Hf": 0.3}}, "Si_O_Si_bridges": 42, "oxygens_on_one_Si": 12, "O_O_bonds": 0}, "structure_from_the_learned_potentials": {"cell_angstrom": [10.5, 10.5, 29.0], "elements": "Si Si O O O O Si Si O Si Si Si O O Si O O O O O Si Si Si O Si Si O O Si Si O Si O O O O O Si Si O O O O O O O O O O O Si O Si O O O Si O O O Si O O O O O O O O Si Si O O O O O Hf Hf Hf O O O Hf O O O O O Hf O Hf O Hf O O O O Hf O O Hf O Hf Hf Hf O O Hf Hf O Hf O O O O O Hf O O O O O Hf Hf Hf O Hf O Hf O O O O O O Hf O O O O O Hf O Hf Pb O Sc Pb O O Sc Pb O O Pb O O Pb O Pb O", "tags": "11101110100010000010101010011111000100001110011001001010010111100110010111211111121212222121212112221222111211222212111221212112221111222222112111111111111111111", "positions_angstrom": [[0.341, 0.41, 10.883], [8.201, 1.056, 9.035], [1.994, 5.771, 9.428], [2.651, 1.291, 7.016], [3.344, 8.895, 10.953], [0.142, 8.582, 14.203], [3.792, 4.643, 12.341], [8.625, 1.405, 5.907], [5.258, 4.695, 13.077], [2.862, 2.906, 6.947], [1.826, 6.92, 8.3], [10.411, 3.842, 5.857], [0.516, 4.074, 12.916], [6.499, 3.457, 7.18], [7.624, 4.631, 7.224], [4.256, 3.054, 6.025], [7.015, 5.874, 6.4], [8.949, 10.359, 5.484], [6.353, 9.553, 12.006], [7.37, 8.236, 5.359], [9.697, 9.172, 13.07], [3.783, 0.12, 7.054], [2.758, 4.359, 9.731], [3.461, 9.398, 6.023], [7.185, 8.251, 11.596], [7.291, 8.768, 8.565], [8.755, 1.414, 7.55], [7.59, 5.882, 13.734], [8.266, 5.733, 15.238], [8.067, 3.987, 10.095], [7.366, 2.2, 16.523], [1.42, 3.05, 12.075], [2.096, 7.242, 5.154], [6.136, 8.044, 7.675], [7.091, 1.838, 5.421], [2.946, 3.276, 12.763], [9.135, 4.276, 6.77], [0.604, 6.722, 5.641], [6.324, 7.329, 6.211], [3.176, 3.6, 8.405], [0.745, 1.585, 11.961], [8.618, 4.144, 15.15], [7.601, 2.408, 9.777], [7.843, 4.937, 8.788], [9.776, 2.42, 5.275], [7.487, 8.064, 10.007], [1.602, 8.338, 9.026], [1.421, 3.504, 6.44], [3.222, 7.095, 7.476], [9.579, 4.099, 10.536], [3.409, 7.758, 5.998], [8.639, 8.682, 7.606], [6.587, 5.474, 12.551], [4.869, 7.239, 5.49], [3.081, 6.053, 12.638], [10.0, 7.893, 5.376], [8.78, 8.806, 5.957], [1.627, 0.223, 9.924], [7.026, 10.352, 8.813], [7.175, 4.587, 11.348], [8.677, 3.107, 16.37], [6.228, 4.202, 18.46], [1.657, 3.516, 10.536], [5.224, 0.85, 6.829], [3.758, 9.966, 8.515], [10.048, 2.298, 16.06], [4.034, 4.558, 10.709], [0.204, 5.249, 5.02], [0.657, 6.54, 7.258], [2.646, 9.472, 9.637], [5.748, 2.313, 6.308], [9.451, 0.631, 10.019], [2.329, 2.324, 16.408], [6.078, 0.604, 18.408], [7.838, 2.462, 23.974], [6.124, 6.986, 11.985], [7.266, 6.08, 18.432], [4.735, 4.229, 19.828], [4.678, 7.703, 19.868], [3.573, 5.973, 20.071], [0.791, 0.71, 18.335], [2.588, 5.967, 23.968], [9.941, 7.669, 19.804], [10.28, 2.465, 23.917], [0.866, 2.471, 20.244], [7.84, 5.961, 23.969], [2.582, 9.466, 23.972], [10.234, 7.718, 21.96], [8.985, 7.714, 23.547], [0.102, 9.586, 11.77], [6.398, 9.462, 22.447], [3.354, 0.608, 18.186], [8.986, 0.711, 23.549], [0.849, 5.97, 20.225], [7.511, 4.209, 22.157], [6.026, 7.79, 18.325], [8.83, 9.435, 20.232], [3.732, 0.713, 23.547], [4.984, 0.712, 21.962], [7.513, 0.71, 22.161], [2.178, 2.496, 18.438], [4.985, 7.711, 21.96], [3.732, 7.715, 23.544], [3.734, 4.214, 23.549], [9.978, 0.706, 19.879], [6.092, 9.429, 20.371], [3.567, 9.458, 20.086], [1.149, 5.967, 22.441], [7.369, 9.44, 18.826], [6.11, 6.037, 20.256], [6.398, 5.961, 22.446], [7.512, 7.713, 22.159], [4.984, 4.212, 21.964], [10.236, 0.713, 21.961], [0.849, 9.414, 20.248], [10.281, 5.966, 23.914], [2.149, 5.939, 18.538], [1.832, 9.467, 16.478], [6.07, 2.409, 20.318], [2.262, 7.717, 22.153], [2.263, 0.716, 22.156], [3.32, 7.72, 18.249], [6.397, 2.459, 22.447], [7.266, 2.346, 18.61], [1.146, 9.466, 22.442], [8.525, 7.837, 18.283], [4.674, 0.694, 19.86], [10.276, 9.466, 23.916], [1.149, 2.465, 22.444], [2.587, 2.466, 23.973], [0.873, 4.208, 18.241], [8.84, 5.823, 19.745], [7.184, 6.024, 16.393], [9.654, 6.475, 15.523], [5.023, 9.462, 23.914], [8.985, 4.21, 23.544], [5.029, 2.462, 23.921], [5.031, 5.966, 23.92], [7.834, 9.462, 23.98], [2.263, 4.215, 22.157], [3.374, 4.284, 18.248], [10.011, 4.127, 19.743], [10.235, 4.211, 21.959], [2.101, 9.434, 18.576], [3.454, 0.486, 15.868], [8.845, 10.455, 13.617], [0.703, 7.675, 15.957], [9.989, 0.151, 16.336], [8.754, 3.844, 17.866], [4.024, 8.364, 14.293], [4.044, 7.855, 12.468], [1.119, 4.035, 15.41], [0.716, 7.72, 18.204], [3.596, 2.447, 19.942], [0.001, 5.769, 11.566], [8.6, 0.548, 18.301], [8.589, 8.1, 12.404], [4.29, 6.946, 15.948], [2.064, 6.249, 16.362], [7.049, 0.9, 12.953], [8.808, 2.454, 20.007]]}, "structure_after_r2SCAN": {"cell_angstrom": [10.5, 10.5, 29.0], "elements": "Si Si O O O O Si Si O Si Si Si O O Si O O O O O Si Si Si O Si Si O O Si Si O Si O O O O O Si Si O O O O O O O O O O O Si O Si O O O Si O O O Si O O O O O O O O Si Si O O O O O Hf Hf Hf O O O Hf O O O O O Hf O Hf O Hf O O O O Hf O O Hf O Hf Hf Hf O O Hf Hf O Hf O O O O O Hf O O O O O Hf Hf Hf O Hf O Hf O O O O O O Hf O O O O O Hf O Hf Pb O Sc Pb O O Sc Pb O O Pb O O Pb O Pb O", "tags": "11101110100010000010101010011111000100001110011001001010010111100110010111211111121212222121212112221222111211222212111221212112221111222222112111111111111111111", "positions_angstrom": [[0.274, 0.333, 10.909], [8.203, 1.022, 9.018], [1.948, 5.752, 9.407], [2.651, 1.291, 7.016], [3.351, 8.847, 10.951], [-0.082, 8.026, 13.994], [3.663, 4.557, 12.362], [8.625, 1.405, 5.907], [5.143, 4.471, 13.072], [2.862, 2.906, 6.947], [1.826, 6.92, 8.3], [10.411, 3.842, 5.857], [0.408, 4.078, 12.836], [6.499, 3.457, 7.18], [7.624, 4.631, 7.224], [4.256, 3.054, 6.025], [7.015, 5.874, 6.4], [8.949, 10.359, 5.484], [6.069, 9.199, 12.163], [7.37, 8.236, 5.359], [9.539, 8.876, 12.977], [3.783, 0.12, 7.054], [2.662, 4.324, 9.719], [3.461, 9.398, 6.023], [6.994, 8.038, 11.563], [7.291, 8.768, 8.565], [8.755, 1.414, 7.55], [7.583, 5.518, 13.461], [8.03, 5.077, 14.978], [7.969, 3.902, 10.046], [7.026, 1.424, 16.097], [1.271, 3.024, 11.997], [2.096, 7.242, 5.154], [6.136, 8.044, 7.675], [7.091, 1.838, 5.421], [2.784, 3.206, 12.716], [9.135, 4.276, 6.77], [0.604, 6.722, 5.641], [6.324, 7.329, 6.211], [3.176, 3.6, 8.405], [0.621, 1.538, 11.973], [8.164, 3.454, 14.778], [7.566, 2.353, 9.679], [7.843, 4.937, 8.788], [9.776, 2.42, 5.275], [7.35, 8.028, 9.986], [1.604, 8.34, 9.014], [1.421, 3.504, 6.44], [3.222, 7.095, 7.476], [9.415, 4.073, 10.643], [3.409, 7.758, 5.998], [8.639, 8.682, 7.606], [6.43, 5.198, 12.401], [4.869, 7.239, 5.49], [3.087, 6.008, 12.728], [10.0, 7.893, 5.376], [8.78, 8.806, 5.957], [1.611, 0.167, 10.012], [7.026, 10.352, 8.813], [6.86, 4.324, 11.154], [8.284, 2.44, 16.024], [5.798, 3.344, 18.094], [1.535, 3.441, 10.447], [5.224, 0.85, 6.829], [3.758, 9.966, 8.515], [9.672, 1.662, 15.83], [3.898, 4.518, 10.736], [0.204, 5.249, 5.02], [0.657, 6.54, 7.258], [2.651, 9.454, 9.65], [5.748, 2.313, 6.308], [9.442, 0.567, 9.984], [1.898, 1.467, 16.174], [5.694, -0.224, 18.035], [7.418, 1.611, 23.645], [5.996, 6.719, 11.867], [6.92, 5.195, 18.109], [4.336, 3.388, 19.499], [4.318, 6.859, 19.544], [3.189, 5.132, 19.764], [0.438, -0.127, 18.079], [2.168, 5.115, 23.639], [9.562, 6.846, 19.48], [9.86, 1.614, 23.588], [0.448, 1.644, 19.935], [7.42, 5.109, 23.64], [2.161, 8.614, 23.643], [9.813, 6.866, 21.631], [8.564, 6.863, 23.218], [-0.028, 9.508, 11.792], [5.977, 8.61, 22.118], [2.988, -0.205, 17.93], [8.565, -0.14, 23.22], [0.454, 5.146, 19.9], [7.091, 3.357, 21.828], [5.64, 6.937, 17.962], [8.426, 8.612, 19.892], [3.312, -0.138, 23.218], [4.564, -0.139, 21.633], [7.093, -0.142, 21.832], [1.789, 1.656, 18.173], [4.564, 6.86, 21.631], [3.312, 6.864, 23.215], [3.314, 3.363, 23.22], [9.568, -0.126, 19.558], [5.714, 8.587, 20.017], [3.195, 8.618, 19.802], [0.728, 5.116, 22.112], [6.995, 8.591, 18.471], [5.729, 5.183, 19.907], [5.978, 5.11, 22.117], [7.092, 6.862, 21.83], [4.564, 3.361, 21.635], [9.815, -0.138, 21.632], [0.443, 8.571, 19.94], [9.86, 5.115, 23.585], [1.788, 5.117, 18.235], [1.648, 8.641, 16.212], [5.703, 1.553, 19.965], [1.842, 6.866, 21.824], [1.843, -0.135, 21.826], [2.966, 6.89, 17.97], [5.977, 1.608, 22.118], [6.86, 1.511, 18.242], [0.725, 8.615, 22.113], [8.149, 6.978, 17.984], [4.31, -0.143, 19.538], [9.856, 8.615, 23.587], [0.728, 1.614, 22.115], [2.166, 1.614, 23.644], [0.474, 3.394, 17.926], [8.446, 4.993, 19.467], [6.861, 5.346, 16.052], [9.452, 5.683, 15.368], [4.602, 8.61, 23.586], [8.565, 3.359, 23.215], [4.608, 1.61, 23.592], [4.61, 5.114, 23.591], [7.413, 8.611, 23.651], [1.842, 3.364, 21.828], [2.975, 3.441, 17.94], [9.626, 3.324, 19.434], [9.814, 3.36, 21.63], [1.761, 8.609, 18.308], [3.202, -0.29, 15.604], [8.666, 10.073, 13.67], [0.469, 6.944, 15.715], [9.75, -0.505, 16.058], [8.273, 3.197, 17.504], [4.158, 8.112, 14.354], [4.108, 7.804, 12.466], [0.862, 3.331, 15.267], [0.361, 6.929, 17.89], [3.215, 1.615, 19.667], [-0.166, 5.789, 11.592], [8.216, -0.284, 17.944], [8.436, 7.871, 12.264], [4.097, 6.319, 15.708], [1.778, 5.471, 16.1], [6.723, 0.497, 13.457], [8.41, 1.649, 19.59]]}, "run_times": ["melt and quench of 2 cells with the learned potential PET-MAD, 64 runs (161 atoms): 2,574 to 8,389 s each on 4 vCPUs (AMD EPYC, Intel Xeon).", "r²SCAN relaxation, 128 runs (161 atoms): 114 to 1,259 s each on 16 vCPUs (AMD EPYC, Intel Xeon).", "HSE06 single point, 4 runs (161 atoms): 429 to 962 s each on 16 vCPUs (AMD EPYC, Intel Xeon)."]}